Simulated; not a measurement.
{"formula": "LaPdSn3", "space_group": "I4mm", "property": "plasma frequency and Fermi velocity", "method": {"name": "r²SCAN", "program": "The DFT code and BoltzTraP2 26.3.1", "known_error": "In our tests on 28 metals, its plasma frequencies missed the measured ones by 13% in the median and were mostly too high, most of all in the magnets Fe and FeSn, at 1.7 and 2.6 times the measured."}, "notes": ["BoltzTraP2 interpolated the bands from 153 irreducible k-points. The sums over the Fermi surface are at 300 K, without spin–orbit coupling. The plasma frequency is Drude's, unscreened. All electrons are taken to have one mean free path λ, which isn't calculated. Correlations that make electrons heavier are left out."], "values": {"plasma_frequency_eV": 4.15, "rms_fermi_velocity_1e5_m_per_s": 8.39, "resistivity_times_mean_free_path_1e-16_ohm_m2": 24.6, "lowest_plasma_frequency_eV": 2.45, "highest_plasma_frequency_eV": 4.77, "resistivity_times_mean_free_path_along_best_axis_1e-16_ohm_m2": 19.2, "resistivity_times_mean_free_path_along_worst_axis_1e-16_ohm_m2": 57.3}, "structure": {"cell": {"a": 4.884, "c": 10.788}, "sites": [["La", "2a", 0, 0, 0], ["Pd", "2a", 0, 0, 0.332], ["Sn", "2a", 0, 0, 0.5714], ["Sn", "4b", 0, 0.5, 0.2372]], "relaxed_in": "r²SCAN", "starting_structure": "a calculated one from the Open Quantum Materials Database"}, "ground_state": {"method": "r²SCAN", "program": "dft", "energy_above_hull_meV_per_atom": 52, "magnetic_order": "none"}, "notes_on_the_results": {"notes": ["The plasma frequency is 4.77 eV in the ab plane and 2.45 along c, with a root mean square of 4.15. On their own k-mesh, these sums have 0.24 states per eV and atom at the Fermi level.", "The resistivity times λ is 19.2 × 10⁻¹⁶ Ω m² in the ab plane and 57.3 along c, with a harmonic mean of 24.6.", "The remaining notes are on the crystal's structure and ground state.", "Another structure of this formula, one from OQMD in space group Cmmm, lies 52 meV per atom below the crystal."]}, "run_times": {"this_property": ["r²SCAN single point with band energies, 3 runs (5 atoms, 400 k-points): from 19 s (bands at 66 k-points) to 51 s (bands at 320 k-points) on 4 vCPUs (Intel Xeon), summing to 98 s.", "BoltzTraP2, band interpolation and Boltzmann transport, 2 runs (5 atoms, 5 bands): 6 s (66 irreducible k-points) and 6 s (153 irreducible k-points) on 4 vCPUs (AMD EPYC).", "Together these used 7.3 vCPU-minutes."]}}